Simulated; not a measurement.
{"material": "amorphous Al₀.₉Si₀.₁N₁.₀₃ on InAlAs₂", "family": "amorphous insulators on silicon, germanium and other cubic channels", "design": {"channel": "InAlAs2", "host": "Al", "guest": "Si", "share": 0.1, "nitrogen": 1}, "what": "one periodic stack of amorphous Al₀.₉Si₀.₁N₁.₀₃ and InAlAs₂(001), with two interfaces", "formula": "Al110In24As40N106Si9", "method": "A stack is periodic, with two abrupt interfaces on InAlAs₂(001), and has no native oxide, interlayer, hydrogen or fixed charge. Both of the channel's faces end in Al and In. The insulator has just enough extra anions to take the electrons of the faces' cut bonds. The channel is an unstrained, ordered cell of eight atoms, and not a random alloy. The insulator was melted and quenched between the faces by the learned potential PET-MAD, with every mass set to 25 u, under restraints that keep the channel whole, its back bonds free of anions, the anions apart and the film unpolarised. Then r²SCAN relaxed it for up to about eight steps at one k-point, with the channel's inner planes held, and lined up the two sides by the potentials at their atoms. The insulator's edges are medians over 6 cells of the glass alone, which PET-MAD quenched and r²SCAN relaxed. They are from PBE0 with 1/ε∞ of exact exchange, in one snapshot of PET-MAD's zero-point and 300 K vibrations. The channel's edges are HSE06's at r²SCAN's lattice, with the valence edge raised as spin–orbit coupling raises r²SCAN's. The code is our DFT code, but for the channel's lattice and spin–orbit shift and the glass's ε∞, which are VASP's.", "check_against_measurements": {"summary": "This method failed its check, against internal photoemission from one group on 12 channels and photoemission from seven groups on silicon. Between channels, a change in the insulator's conduction edge over the channel's valence edge was 0.68 eV off (root mean square), where 0.5 was allowed and predicting no change gives 0.70. A change of insulator was 0.69 eV off for electrons, against 0.64, and 0.87 for holes, against 0.92. Without silica, both were about twice as far off as predicting no change. Against internal photoemission, the conduction edges of insulators other than silica lay 0.5 eV too low on silicon, on average, and 0.5 eV too high on germanium. Barriers for holes were 0.7 eV too high on average, and Al₂O₃'s and HfO₂'s on silicon 0.9 to 2.3 eV too high. Nine of the alloy channels weren't compared, SiGe among them. The channel's gap, which the barrier for electrons subtracts, is unchecked, as are the density, the permittivity and the bonds.", "properties": {}}, "caveats": ["The potential feels no long-range field, and it sets where the ions near the interface end up, and so the interface's dipole. Melting eight pairs again in r²SCAN moved their mean barriers by up to 0.7 eV, and the standard errors leave that out.", "A stack has a gap if r²SCAN gives it over 0.3 eV at its one k-point. The others are averaged in, and the mean is unsound if they are the majority.", "By our own rule, a cell is partly crystallised if its cations' strongest Bragg peak is over half a perfect crystal's. Glassy ones have 0.15 to 0.4 of it, and some lie between.", "The hybrid's gaps of these glasses can miss those of real films by about 2 eV either way. Silica's is 9.9 eV against a measured 8.9 (Afanas'ev and Stesmans, 2000)."], "this_stack": {"electron_barrier_ev": 0.836, "hole_barrier_ev": 1.538, "r2scan_gap_at_one_k_point_ev": 1.342}, "mean_of_all_stacks": {"electron_barrier_ev": 0.918, "hole_barrier_ev": 1.457, "percent_with_a_gap": 90.0}, "partly_crystallised": false, "strongest_bragg_peak_of_the_cations": 0.198, "mean_atom_of_the_channel_faces": {"bonds_to_insulator_anions": 1.812, "bonds_to_insulator_cations": 0.5, "bonds_along_the_face": 0.0, "share_with_under_four_bonds": 0.188}, "largest_force_left_ev_angstrom": 0.03, "quench_ps": 13.8, "structure_from_learned_potential": {"lattice_angstrom": [[11.771, 0.0, 0.0], [0.0, 11.771, 0.0], [0.0, 0.0, 34.348]], "sites_fractional": [["Al", 0.0176, 0.0374, 0.4326], ["In", 0.243, 0.2252, 0.437], ["Al", 0.9994, 0.4893, 0.431], ["In", 0.3018, 0.7985, 0.4284], ["Al", 0.4991, 0.0193, 0.4349], ["In", 0.7175, 0.2193, 0.4251], ["Al", 0.4652, 0.4766, 0.4203], ["In", 0.776, 0.7552, 0.4277], ["As", 0.1194, 0.3653, 0.3897], ["As", 0.3833, 0.1254, 0.3858], ["As", 0.117, 0.8801, 0.3914], ["As", 0.3868, 0.6344, 0.3822], ["As", 0.6126, 0.3745, 0.3839], ["As", 0.8836, 0.1262, 0.385], ["As", 0.6185, 0.8779, 0.392], ["As", 0.893, 0.6202, 0.3835], ["Al", 0.0014, 0.2525, 0.3436], ["In", 0.2471, 0.9997, 0.3438], ["Al", 0.0066, 0.7532, 0.3442], ["In", 0.244, 0.4978, 0.3441], ["Al", 0.4957, 0.2472, 0.3423], ["In", 0.7495, 0.9972, 0.3432], ["Al", 0.5084, 0.7541, 0.3426], ["In", 0.751, 0.5026, 0.3422], ["As", 0.1142, 0.125, 0.2999], ["As", 0.3858, 0.375, 0.2999], ["As", 0.1142, 0.625, 0.2999], ["As", 0.3858, 0.875, 0.2999], ["As", 0.6142, 0.125, 0.2999], ["As", 0.8858, 0.375, 0.2999], ["As", 0.6142, 0.625, 0.2999], ["As", 0.8858, 0.875, 0.2999], ["Al", 0.0, 0.0, 0.257], ["In", 0.25, 0.25, 0.257], ["Al", 0.0, 0.5, 0.257], ["In", 0.25, 0.75, 0.257], ["Al", 0.5, 0.0, 0.257], ["In", 0.75, 0.25, 0.257], ["Al", 0.5, 0.5, 0.257], ["In", 0.75, 0.75, 0.257], ["As", 0.1142, 0.375, 0.2142], ["As", 0.3858, 0.125, 0.2142], ["As", 0.1142, 0.875, 0.2142], ["As", 0.3858, 0.625, 0.2142], ["As", 0.6142, 0.375, 0.2142], ["As", 0.8858, 0.125, 0.2142], ["As", 0.6142, 0.875, 0.2142], ["As", 0.8858, 0.625, 0.2142], ["Al", 0.0, 0.25, 0.1713], ["In", 0.25, 0.0, 0.1713], ["Al", 0.0, 0.75, 0.1713], ["In", 0.25, 0.5, 0.1713], ["Al", 0.5, 0.25, 0.1713], ["In", 0.75, 0.0, 0.1713], ["Al", 0.5, 0.75, 0.1713], ["In", 0.75, 0.5, 0.1713], ["As", 0.1142, 0.125, 0.1285], ["As", 0.3858, 0.375, 0.1285], ["As", 0.1142, 0.625, 0.1285], ["As", 0.3858, 0.875, 0.1285], ["As", 0.6142, 0.125, 0.1285], ["As", 0.8858, 0.375, 0.1285], ["As", 0.6142, 0.625, 0.1285], ["As", 0.8858, 0.875, 0.1285], ["Al", 0.9934, 0.0078, 0.0849], ["In", 0.2552, 0.2462, 0.0844], ["Al", 0.9893, 0.5126, 0.0878], ["In", 0.2468, 0.7532, 0.0865], ["Al", 0.4953, 0.0072, 0.0829], ["In", 0.7506, 0.2554, 0.0839], ["Al", 0.5028, 0.4989, 0.0865], ["In", 0.7398, 0.7616, 0.0843], ["As", 0.1139, 0.3879, 0.0504], ["As", 0.3976, 0.1438, 0.0364], ["As", 0.1178, 0.8883, 0.0452], ["As", 0.3834, 0.617, 0.0439], ["As", 0.6287, 0.3983, 0.0409], ["As", 0.8922, 0.1386, 0.0373], ["As", 0.6061, 0.8837, 0.0371], ["As", 0.8901, 0.6492, 0.0457], ["Al", 0.9995, 0.3062, 0.0001], ["In", 0.2748, 0.984, 0.0034], ["Al", 0.0217, 0.7625, 0.9989], ["In", 0.2007, 0.5432, 0.0066], ["Al", 0.5397, 0.2806, 0.9903], ["In", 0.7067, 0.0614, 0.0023], ["Al", 0.4642, 0.7557, 0.9975], ["In", 0.7899, 0.5074, 0.9989], ["N", 0.1029, 0.7852, 0.5101], ["N", 0.8252, 0.051, 0.6131], ["N", 0.0943, 0.5036, 0.9061], ["N", 0.6579, 0.0736, 0.8919], ["Al", 0.2875, 0.6689, 0.569], ["Al", 0.6544, 0.3216, 0.7046], ["Al", 0.9737, 0.0127, 0.7264], ["Al", 0.5939, 0.9495, 0.8746], ["Al", 0.8516, 0.5178, 0.814], ["Al", 0.6698, 0.7596, 0.6297], ["Al", 0.997, 0.1142, 0.7975], ["N", 0.5864, 0.1516, 0.6101], ["N", 0.1356, 0.3304, 0.5575], ["N", 0.1325, 0.105, 0.8343], ["Al", 0.8653, 0.0821, 0.508], ["Al", 0.0809, 0.3695, 0.7871], ["N", 0.9133, 0.4002, 0.9691], ["N", 0.8196, 0.0117, 0.75], ["Al", 0.1631, 0.8742, 0.6247], ["N", 0.1521, 0.765, 0.5855], ["Al", 0.7349, 0.9589, 0.6448], ["N", 0.609, 0.3514, 0.877], ["Al", 0.43, 0.5144, 0.969], ["N", 0.0018, 0.2533, 0.6208], ["N", 0.7269, 0.026, 0.5291], ["N", 0.7092, 0.2254, 0.7407], ["N", 0.0774, 0.6336, 0.9781], ["N", 0.9473, 0.1458, 0.696], ["N", 0.6086, 0.4547, 0.736], ["Si", 0.7891, 0.7176, 0.7695], ["N", 0.2891, 0.3787, 0.6443], ["Si", 0.6114, 0.2815, 0.6328], ["N", 0.2182, 0.8318, 0.6747], ["Al", 0.5949, 0.6386, 0.5477], ["N", 0.6456, 0.1916, 0.9684], ["N", 0.022, 0.9511, 0.6278], ["N", 0.7351, 0.6311, 0.8064], ["Al", 0.6536, 0.1521, 0.5042], ["Si", 0.1998, 0.0049, 0.7978], ["Al", 0.2627, 0.2567, 0.5387], ["Al", 0.9597, 0.1086, 0.6411], ["N", 0.618, 0.6259, 0.8818], ["Al", 0.9798, 0.5339, 0.6416], ["Al", 0.6863, 0.5299, 0.6139], ["Al", 0.9952, 0.3049, 0.7168], ["Al", 0.3205, 0.8627, 0.9294], ["Al", 0.4885, 0.1785, 0.5672], ["Al", 0.8028, 0.9494, 0.801], ["N", 0.2935, 0.9561, 0.6161], ["N", 0.4744, 0.8599, 0.8959], ["N", 0.1992, 0.9841, 0.937], ["N", 0.3386, 0.6819, 0.4757], ["Al", 0.4208, 0.4485, 0.6157], ["Al", 0.3732, 0.5348, 0.5002], ["N", 0.6729, 0.0364, 0.6855], ["Al", 0.8185, 0.6809, 0.6887], ["N", 0.9648, 0.2566, 0.7754], ["N", 0.5748, 0.3978, 0.6041], ["N", 0.4139, 0.0144, 0.6858], ["N", 0.8379, 0.7434, 0.485], ["Al", 0.5293, 0.4939, 0.8655], ["N", 0.4975, 0.6508, 0.9592], ["N", 0.8494, 0.6222, 0.7386], ["N", 0.0826, 0.2608, 0.9561], ["Al", 0.1137, 0.4922, 0.558], ["N", 0.9403, 0.4222, 0.6849], ["Al", 0.0068, 0.8327, 0.7629], ["N", 0.7517, 0.397, 0.8081], ["Si", 0.0534, 0.9438, 0.9284], ["N", 0.5503, 0.9913, 0.7605], ["Al", 0.5907, 0.297, 0.8256], ["N", 0.0088, 0.0862, 0.9158], ["N", 0.0805, 0.6955, 0.7564], ["N", 0.3668, 0.4886, 0.8763], ["N", 0.2438, 0.614, 0.6966], ["N", 0.4745, 0.3715, 0.9551], ["N", 0.2466, 0.8737, 0.8221], ["N", 0.8998, 0.8463, 0.5516], ["Al", 0.9774, 0.5421, 0.7205], ["Al", 0.3338, 0.4726, 0.8219], ["N", 0.0658, 0.9868, 0.7735], ["Al", 0.5103, 0.8812, 0.565], ["Al", 0.3583, 0.0382, 0.5043], ["N", 0.4287, 0.7797, 0.6629], ["Al", 0.7733, 0.6041, 0.8989], ["N", 0.415, 0.4146, 0.4641], ["Al", 0.3277, 0.7443, 0.7848], ["Al", 0.961, 0.8416, 0.4967], ["Al", 0.4833, 0.3904, 0.762], ["Al", 0.6617, 0.2119, 0.916], ["Al", 0.159, 0.3786, 0.9307], ["Si", 0.1063, 0.6185, 0.7972], ["N", 0.7979, 0.2165, 0.4846], ["Al", 0.214, 0.2314, 0.8503], ["N", 0.9807, 0.1038, 0.5456], ["N", 0.2542, 0.5848, 0.7918], ["N", 0.3515, 0.815, 0.7394], ["N", 0.8215, 0.7516, 0.8813], ["N", 0.6994, 0.6114, 0.6643], ["N", 0.9685, 0.5784, 0.5458], ["Al", 0.5917, 0.548, 0.6938], ["N", 0.343, 0.5868, 0.6088], ["Al", 0.6891, 0.047, 0.5831], ["Al", 0.0129, 0.5387, 0.8635], ["N", 0.4077, 0.9262, 0.4671], ["Al", 0.9825, 0.5391, 0.95], ["Al", 0.6017, 0.1376, 0.7734], ["N", 0.4677, 0.5109, 0.6671], ["Al", 0.1067, 0.7392, 0.7024], ["Al", 0.0202, 0.7334, 0.5574], ["N", 0.2788, 0.482, 0.9492], ["N", 0.4911, 0.5295, 0.534], ["Al", 0.2138, 0.8559, 0.543], ["Al", 0.3987, 0.9773, 0.7386], ["N", 0.9522, 0.9838, 0.4779], ["N", 0.46, 0.0282, 0.5487], ["Al", 0.6489, 0.5091, 0.7859], ["Al", 0.3815, 0.8155, 0.8534], ["Al", 0.9334, 0.9773, 0.5809], ["Al", 0.6901, 0.7331, 0.846], ["N", 0.0628, 0.5943, 0.4616], ["N", 0.5226, 0.2649, 0.6763], ["Al", 0.9478, 0.8426, 0.6606], ["Al", 0.3317, 0.2338, 0.7732], ["N", 0.3403, 0.2097, 0.5804], ["Al", 0.6788, 0.9406, 0.7295], ["N", 0.0161, 0.4984, 0.81], ["Al", 0.9382, 0.2322, 0.9285], ["N", 0.1095, 0.4976, 0.6152], ["N", 0.1136, 0.128, 0.4591], ["N", 0.3625, 0.8518, 0.979], ["Al", 0.5665, 0.8495, 0.7879], ["Al", 0.1531, 0.339, 0.6153], ["N", 0.892, 0.0495, 0.8336], ["Al", 0.9406, 0.7878, 0.8486], ["N", 0.3469, 0.3745, 0.7363], ["N", 0.9957, 0.8664, 0.7103], ["Si", 0.3224, 0.745, 0.6966], ["Al", 0.0897, 0.0608, 0.5065], ["Al", 0.4365, 0.7911, 0.4998], ["Si", 0.8559, 0.4894, 0.5629], ["N", 0.7169, 0.5255, 0.553], ["Al", 0.3702, 0.37, 0.9157], ["Al", 0.2493, 0.5815, 0.906], ["N", 0.8818, 0.4526, 0.4678], ["Al", 0.1591, 0.142, 0.9299], ["N", 0.8187, 0.2456, 0.894], ["Al", 0.5322, 0.1006, 0.6668], ["N", 0.9728, 0.8583, 0.9578], ["Al", 0.7868, 0.1259, 0.7099], ["N", 0.9827, 0.6646, 0.6724], ["Al", 0.9297, 0.5974, 0.4907], ["Al", 0.2385, 0.5361, 0.6454], ["Si", 0.3529, 0.9127, 0.6578], ["N", 0.8852, 0.8111, 0.7977], ["N", 0.6312, 0.9041, 0.6046], ["Al", 0.397, 0.366, 0.6836], ["N", 0.301, 0.076, 0.7714], ["N", 0.8405, 0.6217, 0.947], ["N", 0.6804, 0.7973, 0.7516], ["N", 0.2369, 0.3308, 0.8104], ["N", 0.7356, 0.297, 0.6585], ["Al", 0.2392, 0.4991, 0.7361], ["N", 0.4893, 0.2467, 0.7858], ["N", 0.367, 0.7992, 0.5492], ["N", 0.5686, 0.1469, 0.4582], ["Al", 0.7712, 0.1221, 0.859], ["Al", 0.4601, 0.6527, 0.6349], ["N", 0.0655, 0.684, 0.8422], ["Al", 0.8743, 0.3474, 0.6427], ["N", 0.8845, 0.3525, 0.5446], ["N", 0.8574, 0.5037, 0.8697], ["Al", 0.0165, 0.0346, 0.8648], ["Al", 0.9948, 0.2515, 0.5655], ["Al", 0.1601, 0.799, 0.8606], ["N", 0.8522, 0.4835, 0.6131], ["N", 0.0414, 0.8858, 0.88], ["N", 0.0961, 0.4298, 0.738], ["Al", 0.7693, 0.3724, 0.8668], ["N", 0.6659, 0.8854, 0.8312], ["N", 0.231, 0.5636, 0.5314], ["N", 0.2735, 0.7419, 0.8935], ["Al", 0.7474, 0.8447, 0.5252], ["N", 0.793, 0.8196, 0.6598], ["Al", 0.8775, 0.7666, 0.9312], ["Al", 0.3153, 0.0541, 0.5778], ["N", 0.5868, 0.6582, 0.6015], ["N", 0.5934, 0.7885, 0.5256], ["Al", 0.797, 0.2628, 0.7832], ["Al", 0.5912, 0.4166, 0.5482], ["Al", 0.5236, 0.7132, 0.913], ["Si", 0.8561, 0.3434, 0.4967], ["N", 0.4605, 0.7585, 0.8132], ["N", 0.3341, 0.1993, 0.4938], ["N", 0.2208, 0.0112, 0.5333], ["Al", 0.1775, 0.6552, 0.4897], ["N", 0.5665, 0.2679, 0.5283], ["N", 0.2479, 0.2613, 0.9021], ["Al", 0.4695, 0.273, 0.4823], ["N", 0.6967, 0.1778, 0.8161], ["N", 0.5055, 0.4682, 0.8105]]}, "structure_after_r2scan": {"lattice_angstrom": [[11.771, 0.0, 0.0], [0.0, 11.771, 0.0], [0.0, 0.0, 34.348]], "sites_fractional": [["Al", 0.0095, 0.0285, 0.4327], ["In", 0.2353, 0.2154, 0.4379], ["Al", 0.9911, 0.4829, 0.4306], ["In", 0.2955, 0.7887, 0.4284], ["Al", 0.4926, 0.0099, 0.4351], ["In", 0.711, 0.2097, 0.4253], ["Al", 0.4589, 0.468, 0.4204], ["In", 0.7705, 0.7451, 0.4277], ["As", 0.1162, 0.3597, 0.3904], ["As", 0.3799, 0.1216, 0.3862], ["As", 0.1132, 0.8738, 0.3915], ["As", 0.3868, 0.6299, 0.3822], ["As", 0.6103, 0.3695, 0.3849], ["As", 0.8798, 0.124, 0.3851], ["As", 0.6149, 0.8719, 0.3923], ["As", 0.8898, 0.6156, 0.3828], ["Al", 0.9991, 0.2502, 0.3437], ["In", 0.2441, 0.9963, 0.3443], ["Al", 0.0035, 0.7504, 0.344], ["In", 0.2413, 0.4943, 0.3447], ["Al", 0.493, 0.2443, 0.3427], ["In", 0.7466, 0.9937, 0.3436], ["Al", 0.506, 0.7513, 0.3424], ["In", 0.7469, 0.4986, 0.3421], ["As", 0.1142, 0.125, 0.2999], ["As", 0.3858, 0.375, 0.2999], ["As", 0.1142, 0.625, 0.2999], ["As", 0.3858, 0.875, 0.2999], ["As", 0.6142, 0.125, 0.2999], ["As", 0.8858, 0.375, 0.2999], ["As", 0.6142, 0.625, 0.2999], ["As", 0.8858, 0.875, 0.2999], ["Al", 0.0, 0.0, 0.257], ["In", 0.25, 0.25, 0.257], ["Al", 0.0, 0.5, 0.257], ["In", 0.25, 0.75, 0.257], ["Al", 0.5, 0.0, 0.257], ["In", 0.75, 0.25, 0.257], ["Al", 0.5, 0.5, 0.257], ["In", 0.75, 0.75, 0.257], ["As", 0.1142, 0.375, 0.2142], ["As", 0.3858, 0.125, 0.2142], ["As", 0.1142, 0.875, 0.2142], ["As", 0.3858, 0.625, 0.2142], ["As", 0.6142, 0.375, 0.2142], ["As", 0.8858, 0.125, 0.2142], ["As", 0.6142, 0.875, 0.2142], ["As", 0.8858, 0.625, 0.2142], ["Al", 0.0, 0.25, 0.1713], ["In", 0.25, 0.0, 0.1713], ["Al", 0.0, 0.75, 0.1713], ["In", 0.25, 0.5, 0.1713], ["Al", 0.5, 0.25, 0.1713], ["In", 0.75, 0.0, 0.1713], ["Al", 0.5, 0.75, 0.1713], ["In", 0.75, 0.5, 0.1713], ["As", 0.1142, 0.125, 0.1285], ["As", 0.3858, 0.375, 0.1285], ["As", 0.1142, 0.625, 0.1285], ["As", 0.3858, 0.875, 0.1285], ["As", 0.6142, 0.125, 0.1285], ["As", 0.8858, 0.375, 0.1285], ["As", 0.6142, 0.625, 0.1285], ["As", 0.8858, 0.875, 0.1285], ["Al", 0.9958, 0.0043, 0.0849], ["In", 0.259, 0.2424, 0.0849], ["Al", 0.993, 0.5081, 0.0876], ["In", 0.2469, 0.7521, 0.0869], ["Al", 0.4985, 0.0026, 0.0823], ["In", 0.7519, 0.2517, 0.0839], ["Al", 0.5035, 0.497, 0.0864], ["In", 0.7432, 0.7571, 0.0845], ["As", 0.1135, 0.3787, 0.0501], ["As", 0.3977, 0.1378, 0.0354], ["As", 0.1137, 0.8795, 0.0441], ["As", 0.3787, 0.6119, 0.0445], ["As", 0.6237, 0.3893, 0.0401], ["As", 0.8916, 0.1315, 0.0368], ["As", 0.607, 0.8734, 0.0362], ["As", 0.8885, 0.6386, 0.0448], ["Al", 0.9988, 0.2934, 0.0005], ["In", 0.2743, 0.9737, 0.0038], ["Al", 0.0188, 0.7484, 0.9983], ["In", 0.2003, 0.5327, 0.0058], ["Al", 0.5367, 0.2669, 0.9893], ["In", 0.7082, 0.0502, 0.0012], ["Al", 0.4611, 0.7439, 0.9971], ["In", 0.7871, 0.4914, 0.9987], ["N", 0.094, 0.7753, 0.5105], ["N", 0.8161, 0.0376, 0.6132], ["N", 0.0913, 0.4871, 0.9055], ["N", 0.6488, 0.0639, 0.8908], ["Al", 0.2791, 0.6561, 0.5693], ["Al", 0.6464, 0.3056, 0.7043], ["Al", 0.9646, 0.9959, 0.7268], ["Al", 0.5892, 0.9364, 0.8747], ["Al", 0.8475, 0.5046, 0.8142], ["Al", 0.6602, 0.7455, 0.6301], ["Al", 0.9902, 0.0987, 0.7978], ["N", 0.5773, 0.1376, 0.6106], ["N", 0.1271, 0.3165, 0.5579], ["N", 0.1241, 0.0906, 0.8342], ["Al", 0.8567, 0.0694, 0.5083], ["Al", 0.074, 0.3546, 0.7869], ["N", 0.9108, 0.383, 0.968], ["N", 0.811, 0.9947, 0.7504], ["Al", 0.1552, 0.8622, 0.6248], ["N", 0.1444, 0.753, 0.5858], ["Al", 0.7267, 0.9441, 0.6446], ["N", 0.6058, 0.338, 0.8766], ["Al", 0.4285, 0.4993, 0.9683], ["N", 0.9917, 0.2397, 0.6211], ["N", 0.7182, 0.0141, 0.5293], ["N", 0.7021, 0.2103, 0.7403], ["N", 0.0771, 0.6221, 0.9759], ["N", 0.9375, 0.1294, 0.6964], ["N", 0.6026, 0.439, 0.7358], ["Si", 0.7812, 0.702, 0.7693], ["N", 0.2805, 0.3658, 0.6445], ["Si", 0.6005, 0.2683, 0.6328], ["N", 0.2096, 0.8183, 0.6749], ["Al", 0.5856, 0.6262, 0.5478], ["N", 0.6469, 0.1824, 0.9678], ["N", 0.0133, 0.9383, 0.6279], ["N", 0.7293, 0.6156, 0.8063], ["Al", 0.6462, 0.1412, 0.5044], ["Si", 0.1918, 0.9896, 0.7982], ["Al", 0.2539, 0.2421, 0.5392], ["Al", 0.9488, 0.0953, 0.6413], ["N", 0.6132, 0.6115, 0.8816], ["Al", 0.9717, 0.5187, 0.6415], ["Al", 0.6774, 0.5159, 0.6135], ["Al", 0.9854, 0.2889, 0.7169], ["Al", 0.3159, 0.8502, 0.9295], ["Al", 0.4807, 0.166, 0.5673], ["Al", 0.7964, 0.9331, 0.8013], ["N", 0.2865, 0.9435, 0.6165], ["N", 0.4693, 0.8462, 0.8952], ["N", 0.1935, 0.9684, 0.9364], ["N", 0.3286, 0.6714, 0.4754], ["Al", 0.4117, 0.4346, 0.6162], ["Al", 0.364, 0.5238, 0.5001], ["N", 0.6653, 0.02, 0.6859], ["Al", 0.8114, 0.6663, 0.6878], ["N", 0.9582, 0.2407, 0.7751], ["N", 0.5632, 0.3843, 0.604], ["N", 0.4064, 0.9994, 0.6864], ["N", 0.829, 0.7315, 0.4855], ["Al", 0.5251, 0.479, 0.8655], ["N", 0.492, 0.6375, 0.9588], ["N", 0.8418, 0.6089, 0.7379], ["N", 0.0806, 0.2462, 0.9565], ["Al", 0.1053, 0.479, 0.5579], ["N", 0.9324, 0.4064, 0.6848], ["Al", 0.0002, 0.8164, 0.763], ["N", 0.7505, 0.3839, 0.8072], ["Si", 0.0471, 0.9304, 0.9286], ["N", 0.5429, 0.9758, 0.7613], ["Al", 0.5803, 0.2819, 0.8257], ["N", 0.0022, 0.0734, 0.9164], ["N", 0.0743, 0.6804, 0.7565], ["N", 0.3622, 0.4737, 0.8759], ["N", 0.2337, 0.6003, 0.6966], ["N", 0.4733, 0.3573, 0.9533], ["N", 0.2404, 0.8601, 0.8226], ["N", 0.8909, 0.8339, 0.5515], ["Al", 0.9692, 0.5268, 0.72], ["Al", 0.3276, 0.4567, 0.822], ["N", 0.0582, 0.9709, 0.7735], ["Al", 0.5014, 0.8684, 0.5652], ["Al", 0.3507, 0.0263, 0.5045], ["N", 0.4197, 0.7651, 0.6631], ["Al", 0.7685, 0.5883, 0.8991], ["N", 0.4068, 0.4039, 0.4634], ["Al", 0.3217, 0.7281, 0.7848], ["Al", 0.9524, 0.8304, 0.4968], ["Al", 0.4774, 0.3747, 0.7617], ["Al", 0.657, 0.2033, 0.9153], ["Al", 0.1558, 0.3633, 0.9312], ["Si", 0.1007, 0.6046, 0.7973], ["N", 0.7909, 0.2047, 0.4847], ["Al", 0.2074, 0.2162, 0.8502], ["N", 0.9721, 0.0901, 0.5457], ["N", 0.2483, 0.5696, 0.7917], ["N", 0.3429, 0.7992, 0.7395], ["N", 0.8159, 0.7368, 0.8814], ["N", 0.691, 0.5984, 0.6639], ["N", 0.9601, 0.5668, 0.5461], ["Al", 0.5857, 0.5326, 0.6937], ["N", 0.3349, 0.5728, 0.6089], ["Al", 0.6799, 0.0337, 0.5834], ["Al", 0.0083, 0.5245, 0.8636], ["N", 0.4011, 0.9157, 0.4668], ["Al", 0.9802, 0.5243, 0.9498], ["Al", 0.5948, 0.1225, 0.7735], ["N", 0.4605, 0.4973, 0.6675], ["Al", 0.0985, 0.7231, 0.7022], ["Al", 0.0124, 0.7221, 0.5574], ["N", 0.2764, 0.4671, 0.949], ["N", 0.4833, 0.5175, 0.5331], ["Al", 0.2058, 0.844, 0.5432], ["Al", 0.3917, 0.9611, 0.7391], ["N", 0.9421, 0.972, 0.4772], ["N", 0.4514, 0.0156, 0.549], ["Al", 0.6454, 0.4918, 0.7857], ["Al", 0.3752, 0.8008, 0.8535], ["Al", 0.9246, 0.9642, 0.5809], ["Al", 0.6863, 0.7178, 0.8463], ["N", 0.0536, 0.586, 0.4617], ["N", 0.5137, 0.2501, 0.6765], ["Al", 0.9404, 0.8295, 0.6605], ["Al", 0.3245, 0.2187, 0.773], ["N", 0.3329, 0.197, 0.5807], ["Al", 0.6702, 0.9248, 0.73], ["N", 0.0111, 0.4844, 0.8101], ["Al", 0.9315, 0.224, 0.9298], ["N", 0.1007, 0.4834, 0.615], ["N", 0.1049, 0.1181, 0.4597], ["N", 0.363, 0.8432, 0.9783], ["Al", 0.5601, 0.8342, 0.7886], ["Al", 0.1448, 0.3253, 0.6154], ["N", 0.8844, 0.0342, 0.8337], ["Al", 0.9349, 0.7739, 0.8487], ["N", 0.3398, 0.3602, 0.7366], ["N", 0.9875, 0.8505, 0.7105], ["Si", 0.3132, 0.7307, 0.6965], ["Al", 0.0814, 0.0479, 0.5067], ["Al", 0.4278, 0.7784, 0.4999], ["Si", 0.8476, 0.4771, 0.563], ["N", 0.7081, 0.5113, 0.553], ["Al", 0.3651, 0.3556, 0.9153], ["Al", 0.2443, 0.5672, 0.9063], ["N", 0.8747, 0.441, 0.4676], ["Al", 0.154, 0.1269, 0.9304], ["N", 0.816, 0.2329, 0.8929], ["Al", 0.5245, 0.0855, 0.6671], ["N", 0.9663, 0.8445, 0.9578], ["Al", 0.7787, 0.1079, 0.7109], ["N", 0.9749, 0.6486, 0.6725], ["Al", 0.9215, 0.5862, 0.4912], ["Al", 0.2287, 0.5229, 0.6451], ["Si", 0.3445, 0.8987, 0.6582], ["N", 0.8786, 0.7946, 0.7975], ["N", 0.6223, 0.8904, 0.6049], ["Al", 0.389, 0.3529, 0.6838], ["N", 0.2924, 0.0611, 0.7715], ["N", 0.8378, 0.6062, 0.9467], ["N", 0.6718, 0.7816, 0.7518], ["N", 0.2302, 0.3154, 0.8102], ["N", 0.7249, 0.2872, 0.6577], ["Al", 0.2314, 0.4841, 0.736], ["N", 0.4813, 0.2306, 0.7856], ["N", 0.3586, 0.7861, 0.5492], ["N", 0.5625, 0.1371, 0.4581], ["Al", 0.7648, 0.11, 0.8585], ["Al", 0.4519, 0.6381, 0.6353], ["N", 0.0602, 0.6705, 0.8421], ["Al", 0.865, 0.3337, 0.6425], ["N", 0.8781, 0.3407, 0.5444], ["N", 0.8529, 0.4899, 0.8693], ["Al", 0.008, 0.0215, 0.8655], ["Al", 0.9863, 0.2377, 0.5657], ["Al", 0.1545, 0.7854, 0.8612], ["N", 0.8434, 0.4705, 0.6131], ["N", 0.0345, 0.8721, 0.8801], ["N", 0.0884, 0.4144, 0.7378], ["Al", 0.765, 0.3581, 0.8652], ["N", 0.6607, 0.8703, 0.8315], ["N", 0.2222, 0.5519, 0.5313], ["N", 0.2692, 0.7274, 0.8934], ["Al", 0.739, 0.8312, 0.5252], ["N", 0.7866, 0.8042, 0.6585], ["Al", 0.8716, 0.7523, 0.9314], ["Al", 0.3088, 0.0413, 0.5782], ["N", 0.5779, 0.6451, 0.6016], ["N", 0.5849, 0.7762, 0.5256], ["Al", 0.7899, 0.2486, 0.7828], ["Al", 0.5808, 0.4041, 0.5481], ["Al", 0.5182, 0.6991, 0.9125], ["Si", 0.8491, 0.3318, 0.4966], ["N", 0.4535, 0.743, 0.8133], ["N", 0.327, 0.1878, 0.4941], ["N", 0.2129, 0.9996, 0.5336], ["Al", 0.1685, 0.6451, 0.4899], ["N", 0.558, 0.2557, 0.5284], ["N", 0.2439, 0.2456, 0.9016], ["Al", 0.4617, 0.2624, 0.4823], ["N", 0.6896, 0.1658, 0.8157], ["N", 0.5019, 0.4499, 0.8105]]}, "definitions": "The barrier for holes is the channel's valence edge less the insulator's, and that for electrons is the insulator's conduction edge less the channel's. By our own rule, the glass's valence edge passes over one filled level for every 20 anions, which in oxides usually puts it 0.2 to 0.7 eV under the highest, and with nitrogen can put it further. Its conduction edge passes over up to as many empty levels that are spread over fewer than ten atoms.", "run_times": ["r²SCAN and HSE06 on the channel's crystal in our DFT code (8 atoms): 322 s on 16 vCPUs (Intel Xeon).", "melt, quench and vibrations of the glass with PET-MAD, 6 runs (132 atoms): 1,127 to 1,235 s each on 4 vCPUs (Intel Xeon).", "r²SCAN relaxation of the glass in our DFT code, 6 runs (132 atoms): 92 to 486 s each on 16 vCPUs (AMD EPYC, Intel Xeon).", "levels of the glass in our DFT code, once with HSE06 and twice with dielectric-dependent PBE0, 6 runs (132 atoms): 131 to 229 s each on 16 vCPUs (AMD EPYC, Intel Xeon).", "melt and quench of the insulator on the channel with PET-MAD, 10 runs (289 atoms): 1,170 to 1,772 s each on 16 vCPUs (AMD EPYC, Intel Xeon).", "r²SCAN relaxation of the stack in our DFT code, 10 runs (289 atoms): 226 to 484 s each on 16 vCPUs (Intel Xeon)."]}